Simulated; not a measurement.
{"material": "amorphous As₁₉Ge₉Te₅₄Se₁₈", "family": "selector and phase-change alloys", "design": {"base": "Te", "second": "As", "second_percent": 19, "third": "Ge", "third_percent": 9, "fourth": "Se", "fourth_percent": 18}, "nominal_atomic_percent": {"As": 19.0, "Ge": 9.0, "Se": 18.0, "Te": 54.0}, "method": "One cell of this glass, which learned potentials quenched from the melt and DFT then relaxed. One cell's values scatter about the glass's. The melts were cooled under a load, which was chosen to bring six trial glasses near their measured densities. So fast a quench leaves more disorder than a real glass has, and the composition may really crystallise or unmix. VASP then calculated the cells in r²SCAN+rVV10 at one k-point, without spin. A cell counts as relaxed if no force is over 0.15 eV/Å. A learned potential proposes how the ions follow a strain or a field, and directions in which it slides are pinned. That can leave one cell's modulus a fifth too high. The moduli are Voigt's averages, an upper bound. Neighbours are counted within 0.4 Å of the sum of their covalent radii but not across four-membered rings, and their means are over the atoms. The mean bond length averages each kind of bond's median. The formation energy is from the elements' crystals and molecules, whose runs had their own cutoff and k-meshes, with no correction. The electrons' responses are plain r²SCAN's. The spectrum is of independent electrons on a finer mesh, with the empty bands raised by HSE06's shift. Tauc's line is fitted where α is 100,000 to 400,000 per cm. The index is at 1550 nm, from that spectrum alone. The index leaves out the defects' absorption, below the Tauc gap or under 0.25 eV in r²SCAN. A nearly gapless cell's index can be a fifth from the others'.", "check_against_measurements": {"summary": "Against measurements on chalcogenide films and glasses, this method's mean error, and its root-mean-square error in a change, were: density 3% low and 4% (32 cases, and 1 with no value); Young's modulus 14% low and 20% (32 cases); index 7% high and 11% (18 cases); dielectric constant κ 4% high and 24% (8 cases, and 2 with no value); Tauc gap 22% low and 29% (27 cases). Over amorphous materials of all sorts, they were 1% high and 2% for 50 bond lengths, and 1% high and 13% for 53 coordination numbers. Between like materials the Tauc gap did no better than predicting no change. There were too few cases to judge dielectric constant κ. No formation energy or thermal conductivity was compared.", "properties": {"density": {"bar": "met", "least_change_taken_as_resolved": "10%"}, "Young's modulus": {"bar": "missed, with an error in a change of 20%, against a bar of 13% and 44% for predicting no change", "least_change_taken_as_resolved": "22%"}, "refractive index": {"bar": "missed, with an error in a change of 11%, against a bar of 3.5% and 22% for predicting no change", "least_change_taken_as_resolved": "13%"}, "mean bond length": {"bar": "missed, with an error in a change of 2.7% among films, against a bar of 2% and 22% for predicting no change", "least_change_taken_as_resolved": "4%"}, "mean coordination number": {"bar": "missed, with an error in a change of 13% (15% among films), against a bar of 10% and 69% for predicting no change", "least_change_taken_as_resolved": "17%"}}, "failed": {"Tauc gap, between like materials": "an error in a change of 29%, against a bar of 9% and 24% for predicting no change"}}, "atoms_in_the_cell": {"As": 18, "Ge": 9, "Se": 18, "Te": 53}, "density_g_per_cm3": 5.195, "youngs_modulus_gpa": 18.912, "mean_coordination": 2.51, "mean_bond_length_angstrom": 2.636, "formation_energy_ev_per_atom": 0.05, "bulk_modulus_gpa": 17.454, "shear_modulus_gpa": 7.167, "failures": [], "structure_from_the_learned_potential": {"cubic_cell_side_angstrom": 14.696, "positions_angstrom": {"As": [[8.086, 8.041, 4.905], [11.42, 14.09, 1.519], [5.402, 11.211, 3.867], [0.359, 12.453, 1.011], [3.154, 2.958, 8.511], [8.118, 4.59, 10.18], [4.585, 8.138, 8.983], [2.01, 2.537, 3.229], [10.847, 11.986, 4.292], [8.056, 10.237, 6.112], [14.405, 4.297, 0.318], [2.735, 0.929, 5.016], [4.436, 10.383, 7.882], [1.602, 10.648, 10.734], [2.389, 13.605, 8.733], [12.836, 0.292, 3.353], [1.509, 8.632, 0.644], [7.891, 14.374, 13.311]], "Ge": [[13.519, 14.571, 8.235], [2.317, 6.349, 3.203], [12.799, 11.114, 9.232], [11.395, 5.715, 2.255], [8.621, 7.082, 7.964], [8.54, 1.519, 1.634], [14.245, 12.98, 3.297], [11.152, 2.659, 9.539], [13.571, 5.554, 4.702]], "Se": [[2.156, 4.946, 9.458], [12.836, 5.178, 6.975], [6.484, 6.027, 7.756], [10.735, 1.505, 0.642], [13.462, 1.375, 6.373], [9.467, 2.884, 11.299], [10.373, 10.886, 6.388], [1.231, 5.532, 5.148], [13.104, 11.078, 4.183], [13.522, 12.395, 7.332], [12.822, 3.894, 3.189], [7.879, 9.352, 8.347], [1.68, 8.627, 3.037], [11.292, 14.246, 5.083], [14.192, 11.764, 11.064], [0.792, 0.6, 9.425], [9.855, 6.243, 9.809], [9.954, 7.029, 6.017]], "Te": [[6.427, 12.895, 9.282], [13.118, 4.007, 10.755], [4.229, 8.903, 11.48], [7.055, 2.007, 14.241], [1.818, 13.562, 12.926], [12.82, 6.462, 14.676], [7.095, 5.466, 12.508], [10.189, 10.767, 14.436], [8.265, 3.398, 3.413], [7.833, 0.247, 10.643], [14.478, 3.336, 7.755], [13.167, 8.654, 8.454], [0.583, 1.26, 1.539], [5.646, 5.476, 0.977], [1.372, 1.941, 12.443], [6.753, 3.685, 6.642], [3.596, 10.208, 0.039], [4.42, 1.395, 2.99], [7.477, 11.365, 11.748], [9.997, 2.942, 7.143], [5.147, 2.834, 10.17], [1.767, 10.325, 7.985], [12.537, 7.679, 3.675], [7.896, 13.936, 2.731], [3.821, 13.505, 10.993], [11.336, 4.639, 12.975], [4.906, 6.033, 3.599], [8.825, 0.398, 7.307], [3.226, 11.782, 2.393], [5.809, 12.784, 13.64], [4.523, 9.257, 5.497], [7.193, 8.576, 12.206], [4.045, 3.915, 6.132], [4.49, 5.339, 11.292], [3.564, 14.561, 0.422], [11.41, 0.055, 9.743], [1.112, 8.232, 11.629], [10.284, 11.2, 10.078], [13.31, 13.952, 14.397], [4.586, 14.589, 7.557], [2.149, 7.449, 8.204], [0.794, 4.762, 12.627], [2.134, 5.099, 0.933], [3.868, 2.226, 13.663], [9.087, 9.349, 2.859], [14.06, 10.116, 0.395], [13.056, 8.058, 11.118], [11.155, 12.479, 12.377], [1.678, 13.194, 4.85], [7.037, 0.471, 5.168], [8.526, 5.47, 1.638], [6.432, 9.726, 1.952], [9.945, 8.352, 13.263]]}}, "structure_relaxed_by_dft": {"cubic_cell_side_angstrom": 14.822, "positions_angstrom": {"As": [[7.915, 8.128, 4.986], [11.514, 14.153, 1.449], [5.33, 11.267, 3.786], [0.369, 12.442, 0.945], [2.991, 2.935, 8.225], [8.185, 4.517, 10.238], [4.678, 8.363, 8.935], [2.239, 2.585, 3.261], [11.185, 11.909, 4.302], [8.139, 10.323, 6.209], [14.596, 4.526, 0.105], [2.921, 0.922, 5.016], [4.327, 10.583, 7.803], [1.619, 10.762, 10.665], [2.549, 13.547, 9.073], [12.9, 0.139, 3.359], [1.344, 8.658, 0.55], [7.796, 14.547, 13.768]], "Ge": [[13.719, 14.711, 8.427], [2.296, 6.44, 3.13], [12.94, 11.228, 9.349], [11.49, 5.67, 2.193], [8.581, 7.106, 8.02], [8.775, 1.616, 1.768], [14.455, 13.042, 3.281], [11.304, 2.725, 9.652], [13.712, 5.57, 4.618]], "Se": [[2.26, 4.89, 9.452], [12.849, 5.184, 6.842], [6.432, 6.038, 7.955], [10.894, 1.507, 0.616], [13.645, 1.343, 6.526], [9.598, 2.917, 11.43], [10.556, 10.732, 6.333], [1.252, 5.597, 5.104], [13.489, 11.114, 4.326], [13.602, 12.557, 7.471], [13.019, 3.921, 3.07], [8.011, 9.427, 8.446], [1.46, 8.645, 2.953], [11.512, 14.171, 5.132], [14.373, 11.875, 11.156], [0.921, 0.434, 9.614], [9.877, 6.2, 9.803], [9.785, 6.96, 5.99]], "Te": [[6.737, 12.667, 10.09], [13.318, 4.175, 10.797], [4.45, 9.068, 11.468], [7.019, 2.06, 14.715], [1.708, 14.218, 12.928], [12.863, 6.605, 14.693], [7.099, 5.456, 12.496], [10.184, 10.704, 14.678], [8.479, 3.554, 3.477], [7.869, 0.233, 11.088], [14.558, 3.481, 7.726], [13.288, 8.764, 8.549], [0.787, 1.291, 1.528], [5.766, 5.686, 0.923], [1.403, 2.405, 12.333], [6.775, 3.798, 6.66], [3.385, 10.302, 14.796], [4.573, 1.397, 2.991], [7.747, 11.42, 12.38], [10.029, 2.873, 7.281], [4.938, 2.174, 9.751], [1.657, 10.301, 7.907], [12.528, 7.64, 3.675], [8.24, 14.136, 2.957], [3.982, 13.568, 11.409], [11.533, 4.683, 13.074], [4.904, 6.219, 3.549], [8.958, 0.301, 7.447], [3.171, 11.837, 2.336], [5.582, 13.185, 14.161], [4.529, 9.342, 5.477], [7.22, 8.54, 12.192], [4.111, 4.06, 6.032], [4.513, 4.967, 11.261], [3.321, 0.262, 0.324], [11.667, 0.146, 10.017], [1.099, 8.394, 11.684], [10.448, 11.222, 10.247], [13.492, 14.007, 14.493], [4.603, 14.743, 7.939], [2.257, 7.5, 8.262], [0.752, 5.2, 12.575], [2.232, 5.121, 0.899], [3.911, 2.829, 13.394], [8.844, 9.54, 2.963], [14.029, 10.191, 0.383], [13.176, 8.291, 11.269], [11.143, 12.461, 12.617], [1.764, 13.362, 4.88], [7.186, 0.404, 5.33], [8.569, 5.589, 1.615], [6.29, 9.747, 1.866], [10.05, 8.203, 13.622]]}}, "run_times": ["melt and quench on a learned NEP in LAMMPS, and an anneal on PET-MAD-S 1.6, 6 runs (98 to 102 atoms): 616 to 684 s each on 4 vCPUs (Intel Xeon).", "r²SCAN+rVV10 relaxation in VASP, 6 runs (98 to 102 atoms): 634 to 3,331 s each on 16 vCPUs (AMD EPYC, Intel Xeon).", "r²SCAN response to a field in VASP, 2 runs (98 atoms): 3,107 to 3,146 s each on 16 vCPUs (AMD EPYC).", "r²SCAN+rVV10 force constants in VASP, 2 runs (98 atoms): 626 to 929 s each on 16 vCPUs (AMD EPYC, Intel Xeon).", "r²SCAN+rVV10 elastic constants in VASP, 6 runs (98 to 102 atoms): 897 to 3,017 s each on 16 vCPUs (AMD EPYC, Intel Xeon).", "HSE06 levels in VASP, 4 runs (98 to 102 atoms): 290 to 319 s each on 16 vCPUs (AMD EPYC).", "r²SCAN optical spectrum in VASP, 4 runs (98 to 102 atoms): 454 to 986 s each on 16 vCPUs (AMD EPYC, Intel Xeon).", "r²SCAN response to a field in VASP, with no result, 2 runs: 99 to 171 s each on 16 vCPUs (AMD EPYC, Intel Xeon)."]}